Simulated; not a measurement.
{"formula": "Sr3Al2Si4", "space_group": "C2/m", "property": "orbital make-up of the electronic states", "method": {"name": "r²SCAN, with Löwdin's projections of the states", "program": "our DFT code", "known_error": "In our tests on 61 crystals, our DFT code and VASP agreed within 0.05 eV on a centre and 1 point on a share nine times in ten, but another choice of orbitals often changes a share by 10 to 60% of itself, and typically moves a centre by 0.1 eV, or by 0.3 for an early metal's d and 0.7 for a metal's p."}, "notes": ["Our DFT code projects the states on free atoms' orbitals, made orthogonal by Löwdin's method, and our own script averages over energy, so counts and shares are approximate.", "A shell's centre is the mean energy of the middle 80% of its filled states, over all its element's atoms, and its marks are the means around their 10% and 90% points. Its count includes its share of the bonds, so a formally empty shell has one too.", "Energies are from the Fermi level, and states are counted down to −17 eV. A shell may have gaps between its marks, so its centre is a mean and needn't be a level. Weight in a distant band can pull a mark far out, and the centre too.", "Densities of states are of both spins, and are converged to about 5%, except beside narrow peaks and in dips. Those at the Fermi level are averaged over about 0.1 eV, so beside a steep edge they take in its tail.", "The rest of the states lies in shells that aren't named, such as most elements' outer s, or in no orbital, as between the atoms. Most metals' empty p shells aren't projected on, so their neighbours' counts and shares take in part of that weight.", "The empty d shell of Sr is projected on for the shares, and not for the counts.", "The d shell of Sr is wide enough to take in part of the neighbours' states, so its weight at the Fermi level can be too high."], "values": {"filled_shells": {"Al 3p": {"electrons_per_atom": 2.6, "centre_eV": -3.27, "lower_mark_eV": -8.5, "upper_mark_eV": -0.6}, "Si 3p": {"electrons_per_atom": 3.4, "centre_eV": -3.36, "lower_mark_eV": -7.0, "upper_mark_eV": -1.2}}, "states_at_the_fermi_level_per_eV_per_atom": 0.36, "mean_states_per_eV_per_atom_in_ranges_from_the_fermi_level": {"−1.5 to 0 eV": 0.29, "−0.3 to 0 eV": 0.37, "0 to 0.3 eV": 0.41, "0 to 1.5 eV": 0.47}, "shares_at_the_fermi_level_percent": {"Sr 4d": 46, "Si 3p": 21, "Al 3p": 17, "the rest": 16}, "states_at_the_fermi_level_per_eV_per_atom_of_its_element": {"Sr 4d": 0.5, "Al 3p": 0.28, "Si 3p": 0.17}}, "structure": {"cell": {"a": 11.898, "b": 4.24, "c": 8.622, "beta": 94.03}, "sites": [["Sr", "2a", 0, 0, 0], ["Sr", "4i", 0.3339, 0, 0.3295], ["Al", "4i", 0.3898, 0, 0.7237], ["Si", "4i", 0.0587, 0, 0.3935], ["Si", "4i", 0.281, 0, 0.9535]], "relaxed_in": "r²SCAN", "starting_structure": "a calculated one from the Alexandria database"}, "ground_state": {"method": "r²SCAN", "program": "our DFT code", "energy_above_hull_meV_per_atom": 22, "magnetic_order": "none"}, "notes_on_the_results": {"notes": ["Within 1.5 eV of the Fermi level the density of states, per eV and atom and averaged over about 0.1 eV, is highest (0.53) at +1.20 eV. Within 1.5 eV of the Fermi level it is lowest (0.22) at −1.10 eV.", "The remaining notes are on the crystal's structure and ground state.", "Another structure of this formula, one built by analogy with a form of Sr₃Al₂Ge₄, in space group C2/m too but with its atoms arranged differently, lies 11 meV per atom below the crystal."]}, "run_times": {"this_property": ["Our DFT code, r²SCAN single point with density of states, 2 runs (9 atoms, 324 k-points, 2,312-point k-mesh for the density of states): 38 to 80 s each on 16 vCPUs (AMD EPYC).", "Of these, the runs added for the analysis of the shells (methods run: r²SCAN) used 10 vCPU-minutes.", "Of these, the runs added for the analysis of the Fermi level (methods run: r²SCAN) used 21 vCPU-minutes.", "A calculation may also rest on runs that weren't added for it."]}}